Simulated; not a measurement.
{"formula": "ScPd4CuGa2", "space_group": "P4/mmm", "property": "orbital make-up of the electronic states", "method": {"name": "r²SCAN, with Löwdin's projections of the states", "program": "our DFT code", "known_error": "In our tests on 61 crystals, our DFT code and VASP agreed within 0.05 eV on a centre and 1 point on a share nine times in ten, but another choice of orbitals often changes a share by 10 to 60% of itself, and typically moves a centre by 0.1 eV, or by 0.3 for an early metal's d and 0.7 for a metal's p."}, "notes": ["Our DFT code projects the states on free atoms' orbitals, made orthogonal by Löwdin's method, and our own script averages over energy, so counts and shares are approximate.", "A shell's centre is the mean energy of the middle 80% of its filled states, over all its element's atoms, and its marks are the means around their 10% and 90% points. Its count includes its share of the bonds, so a formally empty shell has one too.", "Energies are from the Fermi level, and states are counted down to −12 eV, or −17 for Sc 3d, Ga 4s and Ga 4p. A shell may have gaps between its marks, so its centre is a mean and needn't be a level. Weight in a distant band can pull a mark far out, and the centre too.", "Densities of states are of both spins, and are converged to about 5%, except beside narrow peaks and in dips. Those at the Fermi level are averaged over about 0.1 eV, so beside a steep edge they take in its tail.", "The rest of the states lies in shells that aren't named, such as most elements' outer s, or in no orbital, as between the atoms. Most metals' empty p shells aren't projected on, so their neighbours' counts and shares take in part of that weight.", "The d shell of Sc is wide enough to take in part of the neighbours' states, so its weight in the filled states and at the Fermi level can be too high."], "structure": {"cell": {"a": 4.382, "c": 6.163}, "sites": [["Sc", "1a", 0, 0, 0], ["Pd", "4i", 0, 0.5, 0.2605], ["Cu", "1d", 0.5, 0.5, 0.5], ["Ga", "1b", 0, 0, 0.5], ["Ga", "1c", 0.5, 0.5, 0]], "relaxed_in": "r²SCAN", "starting_structure": "a calculated one from the Open Quantum Materials Database"}, "values": {"filled_shells": {"Sc 3d": {"electrons_per_atom": 1.7, "centre_eV": -3.22, "lower_mark_eV": -6.2, "upper_mark_eV": -0.5}, "Pd 4d": {"electrons_per_atom": 9.3, "centre_eV": -3.65, "lower_mark_eV": -5.2, "upper_mark_eV": -1.9}, "Cu 3d": {"electrons_per_atom": 9.8, "centre_eV": -2.58, "lower_mark_eV": -4.3, "upper_mark_eV": -1.7}, "Ga 4s": {"electrons_per_atom": 1.2, "centre_eV": -7.23, "lower_mark_eV": -8.9, "upper_mark_eV": -2.1}, "Ga 4p": {"electrons_per_atom": 2.4, "centre_eV": -3.59, "lower_mark_eV": -6.0, "upper_mark_eV": -0.4}}, "states_at_the_fermi_level_per_eV_per_atom": 0.46, "mean_states_per_eV_per_atom_in_ranges_from_the_fermi_level": {"−1.5 to 0 eV": 0.35, "−0.3 to 0 eV": 0.42, "0 to 0.3 eV": 0.5, "0 to 1.5 eV": 0.42}, "shares_at_the_fermi_level_percent": {"Ga 4p": 31, "Pd 4d": 30, "Sc 3d": 15, "Cu 3d": 5, "Ga 4s": 4, "the rest": 14}, "states_at_the_fermi_level_per_eV_per_atom_of_its_element": {"Sc 3d": 0.56, "Pd 4d": 0.28, "Cu 3d": 0.18, "Ga 4s": 0.079, "Ga 4p": 0.56}}, "ground_state": {"method": "r²SCAN", "program": "our DFT code", "energy_above_hull_meV_per_atom": 44, "magnetic_order": "none"}, "notes_on_the_results": {"notes": ["Within 1.5 eV of the Fermi level the density of states, per eV and atom and averaged over about 0.1 eV, is highest (0.54) at −0.60 eV. Within 1.5 eV of the Fermi level it is lowest (0.19) at −1.15 eV."]}, "run_times": {"this_property": ["Our DFT code, r²SCAN single point with density of states (8 atoms, 384 k-points, 2,475-point k-mesh for the density of states): 13 s on 16 vCPUs (AMD EPYC)."]}}